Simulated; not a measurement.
{"film": "amorphous In–Sn–Zn oxide (In:Sn:Zn = 3:1:2)", "defect": "an oxygen vacancy", "series": "Oxygen vacancies in amorphous In–Sn–Zn oxide (In:Sn:Zn = 3:1:2), from site to site", "method": "Plane-wave PAW DFT in our DFT code, at the one k-point (¼, ¼, ¼) and at the film's own fixed lattice. r²SCAN found the structures, with the middle of a smooth cutoff at 330 eV in the searches and then at 540 eV. HSE06, DD-PBE0 and HISS are single points at those structures, at 510 eV. DD-PBE0 has 1/ε∞ = 0.251 of exact exchange, by the film's calculated ε∞, and HISS is a double range-separated hybrid. An even number of electrons was relaxed without spin, and then tested for a lower magnetic state in r²SCAN, but in the hybrids only at saddles with a narrow gap. \"HSE06, relaxed\" is no single point, but has each structure converged again in HSE06. At each charge DFT relaxed starting structures about the site, and for a full shell that stayed there a learned potential proposed more. The lowest form at the site was taken, which needn't be the lowest in the cell. Where hops were searched, it then settled, step by step, into any lower minimum that it reaches with its electrons kept, either over less than 0.2 eV or, if that minimum is no hop away, by a way no higher than its lowest hop. Values are for the settled form unless they say otherwise. A vacancy lies at that O site of the perfect film which is left over when all O are matched to those by the least movement, so it can move while trapped electrons stay on some of the same metals. An ionised one often settles at another site, and its main level then includes that move. Annealing, which wasn't done, would let an ionised one find lower sites and the glass close up further about it, and so raise its levels. Where no other start held two electrons, some moved metals or an O by 1 to 3 Å to make room for them, and how fast such a form arises is unknown. A formation energy has the Fermi level at the conduction edge, counts O from ½O₂ and H from ½H₂ at rest, and has Kumagai and Oba's correction for a charge's images. A level (q/q′) is the Fermi level at which those charges tie. Levels are counted from the same method's conduction edge in the perfect cell, with its atoms at rest, so a negative one is in the gap and a positive one in the band. That edge is at Γ, from a 2×2×2 mesh. Electrons that spread over more than a quarter of the atoms are the band's, and give no value. Atoms' shares and charges, lengths and harmonic wavenumbers are r²SCAN's. A free energy adds the ideal gas and three modes for each atom that comes or goes, and no other change in the film's vibrations or edges. To see whether the glass itself had relaxed, each full shell's form was undone, with any missing O put back in the best of up to 25 holes. A form one hop away wasn't, and may include such a gain. It's the end of one of the lowest few hops, and others may end lower. A metal counts as bonded to O and to H within 2.65 and 2.45 Å for In, 2.6 and 2.35 Å for Sn and 2.5 and 2.25 Å for Zn. A bond to O is broken or made if it passes that by 0.15 Å on both sides. Coordinates are in Å from the O, the vacant site, the H or the middle of two H.", "film's_making": "The film is modelled by 6 cubic and periodic cells of 145 atoms, with no surface and no hydrogen of their own. They're fully oxidised (In at +3, Sn at +4, Zn at +2), so no cation dopes them, and they have no carriers. A learned potential cooled each from a melt, at 30 K/ps from 1,900 to 700 K, at no pressure. Its cations began mixed at random, and cells so small can't show whether they would separate. r²SCAN relaxed the cells to zero pressure, though a cube keeps a shear stress, mostly of 1 to 2 GPa, and aged them: it put a vacancy (neutral, and +2) or a proton at each O, or a hydride beside each metal atom, relaxed, undid that and relaxed again, and kept forms that were over 0.04 eV lower with no O–O or metal–metal bond. A wider search can still find lower ones. A sputtered or ALD film isn't made so, and its structure may differ.", "known_errors": "A random sample of defects was repeated, across some tens of amorphous oxides of In or Sn with various other cations. At the same structures, 34 r²SCAN levels differed in VASP by 0.03 eV, and 70 formation energies by 0.05 (root mean squares; 2 and 4% of the gap). From each method's conduction edge, 136 levels lay on average 0.53 eV higher in r²SCAN than in the RPA with G₀W₀'s edge, and 0.38 higher in HSE06 (20 and 14% of G₀W₀'s gap). DD-PBE0's and HISS's differed from the RPA's by 2 and 4% of it (root mean squares), though their gaps are 19 and 23% wider. None of those was a one-electron level, or that of a hydroxyl's own search. The following tests are of the same methods in amorphous In–Ga–Zn oxides, and not in this film. At 34 sites r²SCAN's search was repeated with twice the effort and another seed. Of their 60 forms, 49 kept their energy within 0.05 eV. Seven came out lower, by up to 0.4 eV (about 30% of r²SCAN's gap), and four higher, by up to 0.75. Forms in five compositions were relaxed again in cells eight times as large, in r²SCAN at the lower cutoff and with no new search. Some bare vacancies then gave their electrons to the band, and fell by 0.4 to 1.5 eV (30% of r²SCAN's gap or more), so the small cell can hold forms that a film wouldn't. They were all three neutral ones whose filled level lay within 0.3 eV of the conduction edge, three of 13 from there to 0.7, and seven of nine at +1 within 0.6, but none of 13 deeper forms. With electrons kept at the defect, 39 levels moved by 0.05 eV (root mean square; 4% of that gap), and 81 formation energies by 0.06, but 20 others, in which more than five atoms move over 0.5 Å, by 0.18 (15%). Where the ionised vacancy barely stays at its site, how far it settles depends on the search. ", "lab_check": "Nothing that this method gives for defects in this film has been checked against measurements. Against six measured amorphous oxides with Sn or Mg, HSE06's gaps were on average 31% too narrow, and HISS's and DD-PBE0's 12 and 15% off (root mean squares). What follows is of the same method in oxides of In, Ga and Zn alone. We found no measured thermodynamic level or formation energy of this defect in an amorphous film, so those and their trends with composition are unchecked. In crystalline ZnO, each method makes the vacancy deep, with no stable +1 charge, as is observed. Its filled level's depth there was 32% (1.0 eV) less than its absorption peak's energy in HSE06, which misses our bar of 0.8 eV, and 9 to 11% less in DD-PBE0 and HISS. With no bar set, 53 neutral vacancies' filled levels in amorphous InGaZnO₄ were compared with the mean optical depths of states in two sorts of transistor, which were put down to vacancies only by comparison with DFT. On average HSE06's were 17 and 31% too shallow, DD-PBE0's 36 and 13% too deep, and HISS's within 15%. HSE06's gap of amorphous InGaZnO₄ is 21% under measured ones, and DD-PBE0's and HISS's are 8 to 9% over.", "cell": {"atoms": "In30 Sn10 Zn20 O85", "side_Å": 12.29, "film's_density_g/cm³": 6.55}, "site": "cell 5, site 127 (InSnZn), an O that was chosen at random, apart from its cell's others, but its defect then led to a lower form of the cell, in which it needn't be a typical one", "that_O_in_the_perfect_film": {"its_metals_(and_how_many_O_each_has)": "Zn at 1.93 Å (4 O), Sn at 2.07 Å (6 O), In at 2.12 Å (5 O)", "Bader_charge_e": -1.28, "electron's_potential_energy_over_the_mean_at_O_eV": 0.3, "atoms_within_3.5_Å_xyz": "O 0.00 0.00 0.00; Zn 1.92 -0.09 0.21; Sn -0.36 1.89 0.75; In -1.57 -1.35 0.48; O 1.77 1.96 0.89; O -0.18 1.16 2.63; O -2.43 1.52 0.55; Zn -0.88 -0.63 -2.77; O -2.22 -1.40 -1.57; O -1.15 1.24 -2.56; O -0.93 -1.60 2.45; O -0.20 3.18 -0.78; O 2.94 -0.98 -1.17"}, "cell's_gap_eV": {"r²SCAN": 0.75, "HSE06": 1.82, "DD-PBE0": 2.51, "HISS": 2.69, "HSE06, relaxed": 1.91}, "calculated_static_permittivity_in_the_correction": 14.7, "charges": [{"charge": "+2", "starting_structures": "29, of which 2 went to another place or bonding", "film's_change": {"furthest_move": "Zn by 0.63 Å", "move_over_0.5_Å": "1 Zn and 1 O", "bonds_made": "1 In–O"}, "atoms_within_3.5_Å_xyz": "Sn -0.39 2.10 0.81; In -1.83 -1.38 0.53; O -2.16 1.07 0.49; Zn 2.46 0.22 0.18; O -0.94 1.18 -2.19; O 1.74 1.90 0.78; O -0.10 1.15 2.54; O -0.86 -1.57 2.31; O -2.20 -1.38 -1.54; Zn -0.89 -0.64 -2.83; O 2.97 -0.95 -1.17; O -0.09 3.35 -0.69", "formation_energy_eV": {"r²SCAN": 2.98, "HSE06": 3.19, "DD-PBE0": 3.81, "HISS": 4.32, "HSE06, relaxed": 3.25}, "of_which_the_images'_correction_in_r²SCAN_eV": 0.42, "a_lower_form_one_hop_away": {"hop": "the vacancy moves", "barrier_in_r²SCAN_eV": 0.52, "formation_energy_eV": {"r²SCAN": 2.07, "HSE06": 2.09, "DD-PBE0": 2.72, "HISS": 3.17, "HSE06, relaxed": 2.16}}}, {"charge": "+1", "starting_structures": "4, of which 3 gave electrons to the conduction band", "trapped_electrons": {"of_the_highest_filled_level": "Sn with 5 O has 28% (and gains 0.55 e), In with 4 O has 8% (and gains 0.16 e)", "closest_of_those_metals": "Sn–In at 3.52 Å, against 3.47 in the perfect film"}, "film's_change": {"furthest_move": "Zn by 1.64 Å", "move_over_0.5_Å": "1 Zn, 16 O, 3 In and 1 Sn", "bonds_broken": "4 In–O, 2 Sn–O and 4 Zn–O", "bonds_made": "6 In–O, 1 Sn–O and 6 Zn–O"}, "trapped_electrons'_Kohn–Sham_level_eV": {"r²SCAN": -0.46, "HSE06": -0.98, "DD-PBE0": -1.64, "HISS": -1.56, "HSE06, relaxed": -0.94}, "formation_energy_eV": {"r²SCAN": 4.12, "HSE06": 4.07, "DD-PBE0": 4.4, "HISS": 4.73, "HSE06, relaxed": 4.11}, "of_which_the_images'_correction_in_r²SCAN_eV": 0.13}, {"charge": "0", "starting_structures": "35, of which 13 gave electrons to the conduction band", "trapped_electrons": {"of_the_highest_filled_level": "Sn with 4 O has 23% (and gains 0.97 e), In with 4 O has 9% (and gains 0.28 e)", "closest_of_those_metals": "Sn–In at 2.94 Å, against 3.47 in the perfect film"}, "film's_change": {"furthest_move": "Zn by 1.66 Å", "move_over_0.5_Å": "4 Zn, 15 O, 2 In and 2 Sn", "bonds_broken": "5 In–O, 3 Sn–O and 5 Zn–O", "bonds_made": "7 In–O, 1 Sn–O and 6 Zn–O"}, "atoms_within_3.5_Å_xyz": "Sn -0.29 1.08 0.44; In -1.67 -1.51 0.57; O 1.84 1.90 0.54; O -0.64 2.38 -1.11; O 0.06 1.23 2.45; Zn -0.83 -1.08 -2.73; O -2.31 1.54 1.29; O -0.93 -1.44 2.53; Zn 2.81 0.94 -0.79; O -2.35 -1.50 -1.53", "trapped_electrons'_Kohn–Sham_level_eV": {"r²SCAN": -0.86, "HSE06": -1.51, "DD-PBE0": -2.18, "HISS": -2.12, "HSE06, relaxed": -1.56}, "formation_energy_eV": {"r²SCAN": 3.88, "HSE06": 3.57, "DD-PBE0": 3.58, "HISS": 3.79, "HSE06, relaxed": 3.57}}], "level_(+2/0)_from_the_conduction_edge_eV": {"r²SCAN": 0.45, "HSE06": 0.19, "DD-PBE0": -0.12, "HISS": -0.27, "HSE06, relaxed": 0.16}, "that_level_with_the_lower_forms_one_hop_away_eV": {"r²SCAN": 0.9, "HSE06": 0.74, "DD-PBE0": 0.43, "HISS": 0.31, "HSE06, relaxed": 0.71}, "stable_charge_at_the_conduction_edge,_before_any_hop": {"r²SCAN": "+2", "HSE06": "+2", "DD-PBE0": "0", "HISS": "0", "HSE06, relaxed": "+2"}, "those_methods_agree_on_it": false, "levels_with_every_charge_at_the_chosen_site_eV": {"(+2/+1)": {"r²SCAN": 1.14, "HSE06": 0.88, "DD-PBE0": 0.58, "HISS": 0.4, "HSE06, relaxed": 0.86}, "(+1/0)": {"r²SCAN": -0.24, "HSE06": -0.51, "DD-PBE0": -0.82, "HISS": -0.94, "HSE06, relaxed": -0.54}}, "correlation_energy_U_there,_the_second_electron's_level_less_the_first's_eV": {"r²SCAN": -1.38, "HSE06": -1.39, "DD-PBE0": -1.41, "HISS": -1.34, "HSE06, relaxed": -1.4}, "notes": ["Adding this defect and undoing it lowered the cell by 0.14 eV in r²SCAN, so the search began again from the lower cell, in which the chosen O may have moved, and all values are counted from that.", "At charge +1, in r²SCAN, the highest filled level lies over the conduction edge or within 0.6 eV of it, so in a larger cell the band may take its electrons.", "At charge 0, the film doesn't go back once the defect is undone, but in r²SCAN stays 0.13 eV over where it began.", "In DD-PBE0 and HISS, the other charge is the stable one after that hop."], "note_on_the_runs": "A run of rough relaxations has up to four, with the time of all and the steps of the longest.", "run_times": ["rough r²SCAN relaxations of a search, in our DFT code, 68 runs (144 to 145 atoms): 39 to 1,939 s each on 4 vCPUs (AMD EPYC, Intel Xeon).", "relaxations with a learned potential, and not DFT, 4 runs (144 atoms): 6 to 8 s each on one shared H100.", "r²SCAN relaxation and single point, in our DFT code, 7 runs (144 to 145 atoms): 140 to 530 s each on 8 vCPUs (AMD EPYC, Intel Xeon).", "single points in HSE06, DD-PBE0, HISS, with the search for lower states, in our DFT code, 4 runs (144 to 145 atoms): 37 to 132 s each on one H100.", "HSE06 relaxation and single point, in our DFT code, 4 runs (144 to 145 atoms): 23 to 58 s each on one H100.", "the molecule O₂ in each method, in our DFT code (2 atoms): 559 s on 8 vCPUs (Intel Xeon).", "r²SCAN force constants by finite differences, in our DFT code (145 atoms): 155 s on 8 vCPUs (AMD EPYC).", "single points in r²SCAN, HSE06, DD-PBE0, HISS, with the search for lower states, in our DFT code (145 atoms): 101 s on one H100.", "single points in HSE06, with the search for lower states, in our DFT code (145 atoms): 51 s on one H100."]}